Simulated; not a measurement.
{"formula": "Al2O3", "space_group": "R-3c", "property": "point defect", "of": {"defect": "W on Al's site"}, "method": {"name": "HSE06 supercell at one k-point, with the atoms relaxed from where r²SCAN left them after a search in PBEsol, and corrected for its size, with r²SCAN's changes of energy in a larger supercell of 190 atoms", "program": "VASP 6.6.1, with our DFT code for the band gap and the permittivities, and pydefect 0.10.1 for the correction", "known_error": "Twelve levels of V to Ni in five semiconductors, none an oxide or halide, lay 0.2 eV too near the valence band on average and up to 0.75; those tests had no larger supercell, no relaxation in the hybrid and no 4d or 5d guest. This method failed a later check on impurities of many sorts, though it would have passed without the cases in Ge. It missed 11 of 52 measured levels, and we allowed at most a fifth. With each missed one put at a band edge, it was off by 17% of the gap on average, and a guess of mid-gap by 24%. That leaves out 54 more, which it hadn't settled or hadn't been run for. Of the 33 in hosts other than Ge it missed 2, and was off by 9%, against that guess's 24%."}, "notes": ["Charges from +3 to −3 were calculated, in a supercell of 80 atoms whose images lie 9.5 Å apart. There, at one mean-value k-point, away from Γ, VASP relaxed 35 defect structures with PBEsol, and then, with r²SCAN, the best at each charge that the defect held. A relaxation stops, often at its first step in the second functional, once it is predicted to gain under 4 meV more in the first or 8 meV in the second, and that gain is counted. One that runs out of steps may have up to 50 meV left. The size correction (after Kumagai and Oba) uses a static permittivity of 9.3 to 11.3 by axis.", "Each charge's spin was chosen at a k-point that splits degenerate levels, and in PBEsol unless another came close there, so a higher one may be the true one. Only the nearest neighbours are listed, so longer bonds may be left out.", "Spin–orbit coupling is left out, though it is strong in the 5d shell of W, so any level or spin that involves that shell is less sure.", "The remaining notes are on the crystal's structure and ground state.", "The gap in r²SCAN is typically 20 to 30% too narrow, by our tests."], "caution": "Some of these results are doubtful; see the notes after them.", "values": {"host_band_gap_eV": 8.09, "stable_charges": [3, 2, 1, 0, -1, -3], "transition_levels": [{"charges": "+3/+2", "above_valence_band_eV": 2.18, "below_conduction_band_eV": 5.91}, {"charges": "+2/+1", "above_valence_band_eV": 3.01, "below_conduction_band_eV": 5.08}, {"charges": "+1/0", "above_valence_band_eV": 4.17, "below_conduction_band_eV": 3.92}, {"charges": "0/-1", "above_valence_band_eV": 7.1, "below_conduction_band_eV": 0.99}, {"charges": "-1/-3", "above_valence_band_eV": 7.8, "below_conduction_band_eV": 0.29}], "capture_of_a_carrier": {"charge_before": 0, "captures": "hole", "zero_phonon_line_eV": 4.17, "relaxation_energy_eV": 1.07, "mean_phonon_energy_meV": 96, "huang_rhys_factor": 11.2, "classical_barrier_to_nonradiative_capture_eV": 2.23, "emission_peak_if_radiative_eV": 3.1, "emission_width_at_300_K_eV": 0.77}}, "structure": {"cell": {"a": 4.759, "c": 12.995}, "sites": [["Al", "12c", 0, 0, 0.1481], ["O", "18e", 0.3064, 0, 0.25]], "relaxed_in": "r²SCAN", "starting_structure": "a measured one from the Crystallography Open Database"}, "ground_state": {"method": "r²SCAN", "program": "our DFT code", "energy_above_hull_meV_per_atom": 0, "magnetic_order": "none"}, "notes_on_the_results": {"notes": ["VASP then relaxed the perfect cell and seven of the defect's structures in HSE06, on the same lattice. The perfect cell's atoms hardly moved. The valence-band top is the perfect cell's highest level, moved by r²SCAN's step from its k-point to the true top, and the gap of 8.1 eV is HSE06's by our DFT code.", "With r²SCAN, VASP also relaxed the states that are stable or nearly so in a larger supercell, of 190 atoms whose images lie 12.7 Å apart, and corrected them likewise. That changed their energies by −0.09 eV at +3, −0.02 eV at +2, −0.01 eV at +1, −0.05 eV at 0, −0.10 eV at −1, −0.08 eV at −2 and 0.00 eV at −3. HSE06 wasn't run in that cell, and its energies at those charges are given the same changes.", "As the Fermi level rises through the gap, the defect's charge goes from +3 to +2, then +1, then 0, then −1, then −3. (+3/+2) lies 2.18 eV above the valence-band top and 5.91 eV below the conduction-band bottom. (+2/+1) lies 3.01 eV above the valence-band top and 5.08 eV below the conduction-band bottom. (+1/0) lies 4.17 eV above the valence-band top and 3.92 eV below the conduction-band bottom. (0/−1) lies 7.10 eV above the valence-band top and 0.99 eV below the conduction-band bottom. (−1/−3) lies 7.80 eV above the valence-band top and 0.29 eV below the conduction-band bottom. It takes more than one electron at once (negative U), and there the charge −2 lies 0.29 eV higher.", "Counting from the valence-band top, the study from r²SCAN's energies, in the same gap, has (+3/+2) at 2.41 eV; (+2/+1) at 3.22 eV; (+1/0) at 4.35 eV; (0/−1) at 7.20 eV; (−1/−3) at 7.89 eV.", "At a charge of +3, it has 6 O at 1.84 to 1.97 Å, where Al had 6 O at 1.86 to 1.97 Å. At a charge of +2, with one unpaired electron and 86% of the atoms' spin on one W, it has 6 O at 1.84 to 2.02 Å, where Al had 6 O at 1.86 to 1.97 Å. At a charge of +1, with two unpaired electrons and 91% of the atoms' spin on one W, it has 6 O at 1.96 to 2.04 Å, where Al had 6 O at 1.86 to 1.97 Å. At a charge of 0, with three unpaired electrons and 92% of the atoms' spin on one W, it has 6 O at 2.04 to 2.08 Å, where Al had 6 O at 1.86 to 1.97 Å. At a charge of −1, with two unpaired electrons and 93% of the atoms' spin on one W, it has 6 O at 2.11 Å and 1 Al at 2.48 Å, where Al had 6 O at 1.86 to 1.97 Å and 1 Al at 2.65 Å.", "The defect's own relaxation in HSE06 gained 0.02 eV at +3, 0.01 eV at +2, 0.02 eV at +1, 0.02 eV at 0, 0.02 eV at −1, 0.01 eV at −2 and 0.02 eV at −3.", "At a charge of 0 the defect can capture a hole from the valence-band top, which frees 4.17 eV. The atoms then move, by 0.8 amu^½ Å in mass-weighted distance, and give 1.07 eV to phonons, so the emission peaks at 3.10 eV. Of that relaxation, 0.49 eV is the correction for the cell's size, mostly for the ions' polarisation beyond it. The motion and its forces are only those within the cell. By the forces that set off that motion, the phonons' mean energy is 96 meV, and so the Huang–Rhys factor is 11. That makes the band 0.76 eV wide at half its height in the cold, and 0.77 eV at 300 K. The two states' parabolas cross 2.2 eV up, which is the classical barrier to capture without light. Any error in HSE06's gap passes into these energies. Stiff modes rule the phonons' mean energy, so the Huang–Rhys factor is a lower bound. This isn't the light of a transition within W's own d or f shells, which wasn't calculated. In our one test, HSE06 put the emission of C in GaN 0.6 eV too low.", "Where W has a partly filled d or f shell, its levels are less sure, since its starting structures and spins come from semilocal functionals, and a hybrid too can misplace such a shell. That near the conduction-band bottom, and at so high a charge, (−1/−3) may not lie in the gap at all, given the error of the correction for the cell's size.", "HSE06 often makes so wide a gap too narrow, by a few tenths of an eV or, in the widest, by over 2 eV, so levels may lie further from one edge or both than is given, and one just inside the true gap may be missed.", "The functionals r²SCAN, HSE06 and DD-RSH-CAM agree that this defect can turn positive (a donor level) or negative (an acceptor level), and that it is stable at a charge of +3, +2, +1, 0, −1 and −3. A level counts here however deep it is, and needn't dope the crystal. Of the levels that can be compared, (−1/−3) differs most: r²SCAN, HSE06 and DD-RSH-CAM put it 98%, 96% and 92% of the way up their gaps, and differ by 6% of the gap. These results aren't independent: each hybrid starts from r²SCAN's structures and spins and tries no other charge, and r²SCAN takes HSE06's band edges.", "Across a series of dopants on Al's site in this crystal, r²SCAN, HSE06 and DD-RSH-CAM agree on the trend of the levels that all three give as values. Among 5 dopants, 13 pairs of those levels have the same charges and lie at least 5% of the gap apart in some functional, and all three put 13 of these pairs in the same order. That leaves out any level that one of them doesn't settle, on which they may agree less. On whether a dopant can turn positive, negative, both or neither anywhere in the gap, they agree for 6 of the 6 whose stable charges all three give."]}, "run_times": {"this_property": ["Our DFT code, r²SCAN single point (10 atoms, 100 k-points): 6 s on 4 vCPUs (Intel Xeon).", "Our DFT code, HSE06 single point with band energies (10 atoms, 4×4×4 k-mesh, bands at 1 k-point): 9 s on 16 vCPUs (AMD EPYC).", "Our DFT code, r²SCAN single point with band energies (10 atoms, 6×6×6 k-mesh, bands at 4 k-points): 5 s on 4 vCPUs (Intel Xeon).", "Our DFT code, r²SCAN DFPT Γ-point phonons, permittivity and Born charges with their ground state (10 atoms, 100 k-points, further k-points of its own for the field's response): 9 s on 16 vCPUs (AMD EPYC).", "pydefect, finite-size charge corrections, 51 runs: 2 to 4 s each on 4 vCPUs, summing to 2.4 min.", "Its runs, timed or not, include those on the perfect crystal, and the semilocal search for the defect's structures."]}}